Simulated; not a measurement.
{"material": "amorphous SiO₂/largely crystalline HfO₂ with an oxide layer of 75% Ho and 25% U", "family": "dipole layers between amorphous silica and largely crystalline hafnia", "design": {"dopant": "U", "codopant": "Ho", "share": 75}, "added_cations_1e14_per_cm2": {"Ho": 5.44, "U": 1.81}, "method": "Learned potentials made this structure. NEP89 quenched the two films, and PET-MAD relaxed them, and then, with every mass set to 25 u, melted the middle of the stack at 5000 K, held it at 3200 K for 4.5 ps, cooled it to 1400 K in 9 ps and then to 100 K, and relaxed it. r²SCAN in our DFT code at 500 eV (PAW, Γ point, dipole correction) then relaxed it for up to 12 steps, towards 0.12 eV/Å. Atoms tagged 0 stayed where the potentials put them, and those tagged 2 moved as one body. The undoped stacks' and crystalline oxides' values were calculated beforehand in our DFT code, with the same PAW files. A threshold shift is the vacuum step of a blank, which is the same stack with a layer of HfO₂, less this stack's. The learned potential is poor for open 4f shells, so it melted Y in place of Ho, and only the DFT relaxation tells the two apart. There Ho is trivalent, with its 4f electrons held in the core, so their levels are left out of the gap.", "check_against_measurements": "This method missed its check: for six elements, differences between mean shifts were 0.32 V off, where 0.25 was allowed and predicting no change gives 0.44. That supports a large change's direction, and not its size. The other quantities are unchecked. No measured shift was compared for Ho. No measured shift was compared for U.", "limits": "There is no silicon channel, gate metal or fixed charge, and the layer was put at the interface by hand. The potentials have no explicit long-range electrostatics. PET-MAD's energies favour large dipoles more than r²SCAN's do, so it probably exaggerates differences between layers. The slab's free faces can set its gap. The melt's height is fixed by an assumed volume for each oxide, which the added thickness mostly repeats.", "note": "This is one small glass. Its step scatters from glass to glass by 0.6 to 1.2 V, depending on the layer, so only the mean of many is a prediction. A state's shares are as our DFT code divides it among the atoms, and another division would give other shares.", "caution": "Some of these results are doubtful; see the notes after them.", "zero_of_the_shifts": "The blank only adds HfO₂ to HfO₂, which should shift nothing, yet its vacuum step lies 0.26 ± 0.05 V from that of the stack with no layer, for an unknown cause. So the zero of these shifts is unsure by about that much, and those from the blank were mostly more negative than the measured ones. This layer's mean shift is negative from the blank and positive from the stack with no layer, so the calculation doesn't show which way it moves a threshold.", "threshold_shift_of_all_cells_V": {"mean": -0.225, "standard_error": 0.073, "cells": 126, "mean_from_the_stack_with_no_layer": 0.042}, "r2SCAN": {"vacuum_step_hafnia_less_silica_eV": -0.107, "slab_gap_eV": 0.7, "highest_filled_state_shares": {"O": 0.95, "Si": 0.0, "Hf": 0.04, "Ho": 0.0, "U": 0.0}, "lowest_empty_state_shares": {"O": 0.11, "Si": 0.01, "Hf": 0.0, "Ho": 0.0, "U": 0.89}, "threshold_shift_V": -1.892, "largest_force_left_eV_per_angstrom": 0.602, "dopants": {"Ho": {"effective_coordination_number": 5.26, "oxygen_bond_angstrom": 2.244, "share_of_its_oxygens_on_Si": 0.15, "share_of_its_oxygens_on_Hf": 0.73}, "U": {"effective_coordination_number": 4.14, "oxygen_bond_angstrom": 1.991, "share_of_its_oxygens_on_Si": 0.56, "share_of_its_oxygens_on_Hf": 0.0}}, "Si_O_Si_bridges": 43, "oxygens_on_one_Si": 10, "O_O_bonds": 0}, "HSE06_on_that_structure": {"vacuum_step_hafnia_less_silica_eV": -0.145, "slab_gap_eV": 2.092}, "structure_from_the_learned_potentials": {"cell_angstrom": [10.5, 10.5, 29.0], "elements": "O O O O Si O O Si O O O Si O O Si O O Si O O O O O O O O O O Si O Si O Si O O Si O Si O O O O Si O Si O O Si O O Si Si Si O O Si O O O O O Si Si O Si Si O Si Si Si O O O O O O O O O O O Hf Hf O Hf Hf O O O O O O O O O O O O O Hf O Hf O Hf O O O Hf O O O O Hf O O O O O Hf O Hf O Hf Hf Hf Hf Hf Hf Hf Hf O O O Hf Hf O O Hf O O O Hf O Hf Ho Ho Ho O O O Ho O O O Ho O U O U O O O O O O Ho O", "tags": "10111101010011110011001101001001100010001001010101010111000000010100100111211111222121211122212122222212121112221111221211211111212212222222111211111111111111111111111", "positions_angstrom": [[1.011, 2.019, 9.761], [8.316, 8.392, 5.428], [1.94, 3.552, 19.896], [4.823, 1.452, 12.496], [1.7, 2.052, 12.608], [7.361, 1.992, 12.469], [6.318, 6.711, 5.249], [4.294, 2.544, 11.389], [1.421, 1.264, 5.503], [4.022, 9.897, 10.135], [6.534, 1.057, 5.928], [5.37, 5.598, 5.941], [2.485, 8.41, 11.44], [4.365, 5.314, 9.695], [7.732, 0.818, 11.397], [0.188, 2.591, 12.117], [9.181, 1.003, 5.569], [1.27, 0.757, 8.8], [7.927, 10.009, 12.334], [9.058, 1.203, 10.587], [0.269, 9.429, 5.704], [5.67, 9.144, 5.736], [8.416, 7.258, 12.462], [3.162, 7.516, 8.924], [2.613, 5.385, 7.544], [6.666, 5.903, 11.307], [7.86, 4.992, 8.105], [8.038, 2.604, 7.286], [5.059, 5.372, 11.206], [3.978, 0.631, 5.704], [2.709, 4.539, 6.16], [9.077, 5.924, 10.293], [3.621, 8.334, 10.246], [3.137, 3.019, 6.457], [5.168, 0.045, 8.001], [8.206, 8.943, 8.328], [1.259, 9.955, 9.755], [0.126, 0.5, 6.087], [1.202, 4.577, 5.568], [2.591, 0.856, 7.873], [2.784, 2.939, 11.777], [9.595, 8.329, 7.749], [6.825, 8.054, 6.01], [5.051, 7.678, 10.61], [2.78, 1.459, 6.372], [4.42, 1.916, 9.883], [8.992, 4.563, 5.766], [8.298, 5.763, 11.76], [10.44, 6.802, 5.775], [6.483, 0.405, 10.388], [10.389, 5.257, 6.248], [1.404, 9.678, 11.371], [3.793, 6.082, 8.385], [0.033, 9.272, 12.045], [9.454, 3.566, 9.763], [6.041, 1.842, 13.501], [3.939, 5.173, 5.272], [8.042, 10.459, 7.762], [7.034, 8.044, 7.639], [0.086, 0.824, 7.699], [4.993, 6.322, 7.341], [9.786, 8.22, 6.134], [7.77, 4.099, 6.756], [7.962, 8.705, 9.912], [9.235, 4.966, 8.975], [5.049, 0.475, 9.544], [6.305, 4.276, 6.097], [5.329, 0.082, 6.378], [10.163, 2.402, 10.57], [7.97, 1.132, 6.651], [10.423, 5.112, 7.883], [6.443, 0.772, 14.655], [2.36, 5.161, 14.971], [7.269, 8.992, 17.859], [5.76, 7.092, 23.697], [9.9, 9.047, 18.079], [4.705, 5.39, 18.117], [9.623, 1.853, 18.109], [1.772, 0.242, 19.532], [7.191, 3.513, 19.379], [8.523, 1.841, 21.934], [1.803, 8.838, 23.323], [4.389, 0.089, 22.224], [2.132, 8.612, 18.006], [9.637, 3.591, 22.224], [6.126, 5.343, 19.579], [5.801, 5.335, 21.741], [2.18, 5.338, 18.05], [4.679, 10.492, 20.032], [4.743, 8.554, 17.999], [8.202, 7.087, 23.749], [2.951, 0.088, 23.747], [3.274, 5.339, 21.935], [9.936, 7.105, 20.03], [0.51, 7.09, 23.695], [7.507, 3.37, 16.19], [5.76, 3.588, 23.698], [0.553, 8.837, 21.738], [2.951, 3.588, 23.751], [1.802, 5.338, 23.323], [8.202, 0.088, 23.747], [7.055, 8.837, 23.324], [4.723, 3.638, 20.108], [1.803, 1.836, 23.323], [7.159, 7.088, 19.798], [0.551, 5.339, 21.737], [9.853, 0.13, 20.111], [0.779, 8.879, 19.57], [1.918, 2.453, 17.574], [3.274, 1.84, 21.934], [8.525, 8.838, 21.934], [8.522, 5.34, 21.933], [0.719, 5.31, 19.617], [9.895, 3.618, 20.071], [8.161, 8.598, 15.223], [9.881, 5.257, 18.049], [8.202, 3.59, 23.751], [5.801, 1.83, 21.741], [8.622, 3.69, 17.877], [0.55, 1.83, 21.739], [1.703, 3.49, 15.737], [4.586, 1.899, 18.26], [7.054, 1.837, 23.325], [6.02, 8.797, 19.599], [3.295, 7.04, 18.535], [3.421, 3.662, 18.457], [0.666, 1.954, 19.536], [5.627, 1.877, 16.309], [4.388, 3.59, 22.227], [6.028, 1.751, 19.647], [2.951, 7.088, 23.748], [5.802, 8.836, 21.741], [1.917, 7.056, 19.976], [9.639, 0.089, 22.222], [7.054, 5.338, 23.325], [3.274, 8.838, 21.934], [0.511, 3.59, 23.693], [4.389, 7.09, 22.224], [5.761, 0.09, 23.696], [0.51, 0.089, 23.695], [1.831, 2.258, 14.182], [8.58, 0.074, 18.479], [4.219, 3.459, 16.406], [9.639, 7.089, 22.222], [8.822, 2.991, 14.304], [5.701, 5.051, 16.045], [5.944, 8.965, 15.896], [8.624, 4.598, 12.776], [7.216, 0.051, 19.967], [4.636, 7.072, 20.11], [3.134, 6.809, 14.033], [0.689, 8.117, 14.414], [5.766, 8.528, 13.156], [9.532, 0.601, 14.306], [8.68, 7.161, 18.194], [4.137, 5.946, 12.378], [9.626, 9.163, 14.0], [1.933, 0.505, 12.147], [6.776, 8.365, 11.604], [4.877, 7.016, 15.412], [6.988, 1.305, 17.746], [5.301, 3.78, 11.461], [4.571, 0.17, 16.228], [10.258, 3.628, 15.716], [7.24, 5.487, 17.691], [3.419, 10.437, 18.115], [5.841, 3.177, 14.365]]}, "structure_after_r2SCAN": {"cell_angstrom": [10.5, 10.5, 29.0], "elements": "O O O O Si O O Si O O O Si O O Si O O Si O O O O O O O O O O Si O Si O Si O O Si O Si O O O O Si O Si O O Si O O Si Si Si O O Si O O O O O Si Si O Si Si O Si Si Si O O O O O O O O O O O Hf Hf O Hf Hf O O O O O O O O O O O O O Hf O Hf O Hf O O O Hf O O O O Hf O O O O O Hf O Hf O Hf Hf Hf Hf Hf Hf Hf Hf O O O Hf Hf O O Hf O O O Hf O Hf Ho Ho Ho O O O Ho O O O Ho O U O U O O O O O O Ho O", "tags": "10111101010011110011001101001001100010001001010101010111000000010100100111211111222121211122212122222212121112221111221211211111212212222222111211111111111111111111111", "positions_angstrom": [[1.03, 2.08, 9.684], [8.316, 8.392, 5.428], [1.95, 4.0, 19.283], [4.824, 1.444, 12.235], [1.69, 2.127, 12.512], [7.373, 2.147, 12.09], [6.318, 6.711, 5.249], [4.248, 2.601, 11.223], [1.421, 1.264, 5.503], [3.832, 10.046, 10.043], [6.534, 1.057, 5.928], [5.37, 5.598, 5.941], [2.519, 8.474, 11.463], [4.4, 5.356, 9.675], [7.737, 0.849, 11.184], [0.139, 2.536, 12.028], [9.181, 1.003, 5.569], [1.27, 0.757, 8.8], [7.92, 10.138, 12.232], [9.091, 1.143, 10.38], [0.269, 9.429, 5.704], [5.67, 9.144, 5.736], [8.444, 7.195, 12.409], [3.197, 7.523, 8.968], [2.613, 5.385, 7.544], [6.713, 5.94, 11.163], [7.86, 4.992, 8.105], [8.038, 2.604, 7.286], [5.125, 5.396, 11.146], [3.978, 0.631, 5.704], [2.709, 4.539, 6.16], [9.146, 5.979, 10.228], [3.645, 8.45, 10.225], [3.137, 3.019, 6.457], [5.168, 0.045, 8.001], [8.206, 8.943, 8.328], [1.154, 9.997, 9.822], [0.126, 0.5, 6.087], [1.202, 4.577, 5.568], [2.591, 0.856, 7.873], [2.752, 3.004, 11.637], [9.595, 8.329, 7.749], [6.825, 8.054, 6.01], [5.17, 8.039, 10.565], [2.78, 1.459, 6.372], [4.427, 2.018, 9.711], [8.992, 4.563, 5.766], [8.33, 5.748, 11.643], [10.44, 6.802, 5.775], [6.449, 0.373, 10.265], [10.389, 5.257, 6.248], [1.373, 9.731, 11.439], [3.793, 6.082, 8.385], [0.108, 9.347, 12.305], [9.403, 3.569, 9.751], [6.078, 1.99, 13.123], [3.939, 5.173, 5.272], [8.042, 10.459, 7.762], [7.034, 8.044, 7.639], [0.086, 0.824, 7.699], [4.993, 6.322, 7.341], [9.786, 8.22, 6.134], [7.77, 4.099, 6.756], [8.062, 8.734, 9.914], [9.235, 4.966, 8.975], [4.99, 0.522, 9.505], [6.305, 4.276, 6.097], [5.329, 0.082, 6.378], [10.149, 2.377, 10.471], [7.97, 1.132, 6.651], [10.423, 5.112, 7.883], [6.617, 1.024, 14.309], [2.073, 5.405, 14.188], [7.276, 9.404, 17.221], [5.803, 7.492, 22.994], [9.98, 9.482, 17.118], [4.734, 5.712, 17.502], [9.61, 2.222, 17.497], [1.801, 0.576, 18.956], [7.221, 3.91, 18.692], [8.566, 2.24, 21.232], [1.846, 9.237, 22.62], [4.432, 0.489, 21.521], [2.174, 9.04, 17.268], [9.68, 3.991, 21.521], [6.182, 5.739, 18.927], [5.844, 5.735, 21.038], [2.178, 5.599, 17.219], [4.724, 10.9, 19.344], [4.758, 9.018, 17.357], [8.245, 7.487, 23.046], [2.993, 0.488, 23.045], [3.317, 5.739, 21.232], [9.974, 7.588, 19.281], [0.552, 7.49, 22.992], [7.47, 3.678, 15.638], [5.803, 3.988, 22.996], [0.596, 9.237, 21.035], [2.994, 3.988, 23.048], [1.845, 5.738, 22.62], [8.245, 0.488, 23.044], [7.098, 9.237, 22.621], [4.788, 4.029, 19.459], [1.846, 2.236, 22.62], [7.201, 7.488, 19.097], [0.594, 5.739, 21.034], [9.886, 0.405, 19.369], [0.818, 9.236, 18.84], [1.965, 2.664, 17.131], [3.316, 2.24, 21.232], [8.568, 9.238, 21.231], [8.565, 5.739, 21.23], [0.751, 5.732, 18.903], [9.916, 4.045, 19.3], [8.355, 8.502, 14.976], [9.91, 5.768, 17.365], [8.244, 3.99, 23.048], [5.844, 2.23, 21.038], [8.737, 4.134, 17.24], [0.593, 2.229, 21.036], [1.704, 3.95, 15.373], [4.614, 2.315, 17.645], [7.096, 2.236, 22.622], [6.052, 9.206, 18.96], [3.384, 7.434, 17.701], [3.447, 4.025, 17.916], [0.709, 2.315, 18.867], [5.567, 2.235, 15.781], [4.431, 3.99, 21.524], [6.11, 2.142, 19.0], [2.994, 7.488, 23.046], [5.844, 9.236, 21.038], [1.984, 7.412, 19.138], [9.682, 0.489, 21.519], [7.097, 5.738, 22.622], [3.316, 9.238, 21.231], [0.553, 3.99, 22.99], [4.432, 7.49, 21.521], [5.804, 0.489, 22.994], [0.553, 0.489, 22.992], [1.767, 2.418, 14.064], [8.596, 0.466, 17.795], [4.056, 3.881, 15.814], [9.682, 7.489, 21.519], [8.872, 3.009, 14.096], [5.655, 5.393, 15.494], [5.88, 9.337, 15.427], [8.644, 4.545, 12.586], [7.28, 0.446, 19.336], [4.655, 7.477, 19.37], [3.022, 7.126, 13.685], [1.016, 8.175, 14.566], [5.883, 8.61, 13.181], [9.529, 0.728, 14.512], [8.644, 7.571, 17.455], [4.307, 6.143, 12.276], [10.085, 9.398, 14.516], [1.991, 0.572, 12.129], [6.937, 8.397, 11.64], [4.563, 7.32, 15.211], [6.968, 1.609, 17.124], [5.285, 3.81, 11.37], [4.504, 0.556, 15.599], [10.2, 3.901, 15.455], [7.251, 5.895, 16.992], [3.403, 10.883, 17.53], [5.683, 3.321, 13.918]]}, "notes_on_the_results": {"known_limit": "Where our DFT code holds a lanthanide's 4f shell in the core, it uses pslibrary's PAW files with an added f projector. That projector was set by agreement with VASP, so a repeat in VASP isn't wholly independent. "}, "run_times": ["melt and quench of 2 cells with the learned potential PET-MAD, 64 runs (167 atoms): 2,405 to 5,706 s each on 4 vCPUs (AMD EPYC, Intel Xeon).", "r²SCAN relaxation in our DFT code, 128 runs (167 atoms): 357 to 2,439 s each on 16 vCPUs (AMD EPYC, Intel Xeon).", "HSE06 single point in our DFT code, 4 runs (167 atoms): 671 to 1,507 s each on 16 vCPUs (AMD EPYC, Intel Xeon)."]}